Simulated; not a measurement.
{"formula": "LiAgMnCl4", "space_group": "Imma", "property": "altermagnetism and spin splitting", "method": {"name": "r²SCAN+U (U = 1.7 eV on Mn)", "program": "dft", "known_error": "Its classing of a given order agreed with a second analysis for all 137 antiferromagnets in our tests, so it is as sure as the calculated order and structure."}, "notes": ["The remaining notes are on the crystal's structure and ground state.", "In our tests on five chlorides and bromides, the gap in r²SCAN with a U was up to 1.5 eV too narrow.", "r²SCAN+U can choose the wrong magnetic order, or give one to a crystal that really has none."], "structure": {"cell": {"a": 7.488, "b": 7.722, "c": 10.839}, "sites": [["Li", "4c", 0.25, 0.25, 0.25], ["Ag", "4e", 0, 0.25, 0.6477], ["Mn", "4a", 0, 0, 0], ["Cl", "8h", 0, 0.0288, 0.2306], ["Cl", "8i", 0.23, 0.25, 0.0041]], "relaxed_in": "r²SCAN+U (U = 1.7 eV on Mn)", "starting_structure": "a calculated one from the Alexandria database"}, "values": {"is_altermagnet": false, "largest_spin_moment_within_a_sphere_μB": 4.49, "best_other_order_less_best_altermagnet_meV_per_magnetic_atom": -2.0}, "ground_state": {"method": "r²SCAN+U", "program": "dft", "energy_above_hull_meV_per_atom": 10, "magnetic_order": "antiferromagnetic"}, "notes_on_the_results": {"notes": ["In the calculated order, spins are parallel out to 3.86 Å, and opposed in all of the Mn–Mn pairs at 6.59 Å and in none at 7.49 Å. The real crystal's pattern can be another.", "It isn't an altermagnet, since a translation takes one spin's atoms to the other's, which makes the two spins' bands the same at every k-point. Of the orders that were searched, the best altermagnet lies 2 meV per Mn higher. That compares the best order of each sort on the structure and k-points of the search's rougher runs, and so leaves out what each gains by relaxing."]}}